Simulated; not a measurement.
{"formula": "VCr4Mn5", "space_group": "P4/mmm", "property": "magnetocrystalline anisotropy and orbital moments", "method": {"name": "r²SCAN with spin–orbit coupling, in the projected form, by second variation, summed by tetrahedra", "program": "dft", "known_error": "On 20 ferromagnetic metals in our tests, given their measured structures and orders, it had the measured easy direction for 16 and the anisotropy constant within a factor of two for 10, but another order can reverse its sign. r²SCAN has no unique form for spins that can tilt. On 60 random magnets with small cells, in the DFT code but with smearing, older PAW data and coarser k-meshes, the spin–orbit part in its multicollinear form, which we trust less, differed from the projected form's by a median of 21%, and had the other sign for 6. In the projected form, second variation came within 10% of self-consistent runs for 56 of the 58 of those that had both."}, "notes": ["The anisotropy is for 0 K, and includes the dipolar energy. We haven't tested the orbital moments against measurements.", "The remaining notes are on the crystal's structure and ground state.", "r²SCAN puts the magnetic metals Cr, Fe and Co too low in energy beside many of their compounds, so one that has been made can seem unstable, most of all where that element is among its competing phases.", "r²SCAN can give a metal moments that are too large, or that the real one lacks, and can choose the wrong order.", "r²SCAN's large moments on Cr or Mn made several metals' volumes over 5% too large in our tests."], "caution": "Some of these results are doubtful; see the notes after them.", "structure": {"cell": {"a": 3.043, "c": 15.121}, "sites": [["V", "1a", 0, 0, 0], ["Cr", "2g", 0, 0, 0.1993], ["Cr", "2g", 0, 0, 0.3996], ["Mn", "1d", 0.5, 0.5, 0.5], ["Mn", "2h", 0.5, 0.5, 0.0972], ["Mn", "2h", 0.5, 0.5, 0.2986]], "relaxed_in": "r²SCAN", "starting_structure": "a calculated one from the Alexandria database"}, "values": {"anisotropy_constant_MJ_per_m3": -0.0095, "anisotropy_energy_meV_per_magnetic_atom": -0.0008, "easy_plane_at_right_angles_to": "c", "direction_is_clear_of_the_k_point_error": false, "spin_magnetisation_T": 0.26, "orbital_moments_μB": {"spins along c": {"V": -0.023, "Cr1": -0.015, "Cr2": -0.015, "Mn1": 0.007, "Mn2": 0.008, "Mn3": 0.007}, "spins along a": {"V": -0.021, "Cr1": -0.015, "Cr2": -0.015, "Mn1": 0.007, "Mn2": 0.007, "Mn3": 0.007}}}, "ground_state": {"method": "r²SCAN", "program": "dft", "energy_above_hull_meV_per_atom": 7, "magnetic_order": "ferrimagnetic"}, "notes_on_the_results": {"notes": ["In the calculated order, spins are opposed in all of the Mn2–V pairs at 2.61 Å and in all of the Cr1–Mn3 pairs at 2.62 Å. An element's sites are numbered as they come in the structure. The real crystal's pattern can be another.", "Spin–orbit coupling is added to the collinear state by second variation. In r²SCAN the spin moments within atomic spheres are V −2.07, Cr1 −2.93, Cr2 −2.92, Mn1 3.72, Mn2 3.39, Mn3 3.68 μB. The magnetic atoms are taken to be those of V, Cr1, Cr2, Mn1, Mn2 and Mn3.", "The spins come out lying in the plane at right angles to c. Along c they cost 0.0008 meV per magnetic atom more, so K = −0.0095 MJ/m³, to within about 0.0125 from the k-points and how they are summed. K is too near its error, so which direction is easier isn't settled.", "In meV per magnetic atom, the energy along a less that along c is made of −0.0020 from spin–orbit coupling in second variation with smearing, −0.0007 from removing the smearing and +0.0019 from the dipolar fields between the atoms (without a sample's shape). Half the change in each element's spin–orbit energy is V +0.0011, Cr −0.0018, Mn −0.0014. That splits what two elements cause together equally between them, and would add up to the first part if second order were exact.", "Orbital moments are means over a site's atoms, projected on orthogonalised (Löwdin) atomic orbitals, in second variation, and positive where parallel to the atom's spin.", "The anisotropy field 2|K|/M would be 0.092 T, but no field, magnetic hardness or energy product is given as a value, since K's sign isn't settled.", "The dipolar part is summed over the spin density of the run without spin–orbit coupling. It leaves out each atom's field on itself, taking an atom to be all the points that lie nearest to it. With touching spheres as the atoms, it would be +0.0021 meV per magnetic atom, in place of +0.0019.", "In its projected form, r²SCAN sees the spin density only along the direction that is being tested, so a tilt of the spins away from that direction has no exchange field.", "The finest k-mesh has 2,304 points. The directions' energies are summed on it by tetrahedra, which have no smearing but converge more slowly with the k-mesh. The density, the spin and orbital moments and the elements' shares have a Gaussian smearing of 0.1 eV. The PAW data and the cutoff, of 528 eV, are the defaults of the DFT code."]}, "run_times": {"this_property": ["r²SCAN single point (10 atoms, 288 k-points, spin-polarised): 70 s on 4 vCPUs (Intel Xeon).", "NumPy and SciPy, dipolar sum over the spin density: 10 s on 4 vCPUs (Intel Xeon).", "r²SCAN single point with force-theorem magnetic anisotropy, continued from the converged state (10 atoms, 288 k-points, 2,304-point k-mesh for the non-self-consistent bands, spin-polarised): 10 min on 4 vCPUs (Intel Xeon).", "Together these used 45 vCPU-minutes."]}}